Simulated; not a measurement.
{"material": "amorphous Si₆₁B₂₁P₁₈ oxide", "family": "silicate glasses and oxynitrides", "design": {"base": "Si", "second": "P", "second_percent": 18, "third": "B", "third_percent": 21, "fourth": null, "fourth_percent": 0, "nitrogen": 0}, "nominal_atomic_percent": {"B": 7.04, "O": 66.5, "P": 6.03, "Si": 20.44}, "method": "One cell of this glass, which learned potentials quenched from the melt and DFT then relaxed. One cell's values scatter about the glass's. Springs kept the hot anions from pairing. So fast a quench leaves more disorder than a real glass has, and the composition may really crystallise or unmix. VASP then calculated the cells in r²SCAN+rVV10 at one k-point, without spin. A cell counts as relaxed if no force is over 0.15 eV/Å. A learned potential proposes how the ions follow a strain or a field, and directions in which it slides are pinned. That can leave one cell's modulus a fifth too high. The moduli are Voigt's averages, an upper bound. Neighbours are counted within 1.32 times the cation's usual distance to its three nearest anions, and their means are over the cations. The mean bond length averages each kind of bond's median. The formation energy is from the elements' crystals and molecules, whose runs had their own cutoff and k-meshes, with no correction. The electrons' responses are plain r²SCAN's. The spectrum is of independent electrons on a finer mesh, with the empty bands raised by HSE06's shift. Tauc's line is fitted where α is 30,000 to 200,000 per cm, and no gap is given where it ends well below the cells' lowest transitions. The index is at 633 nm, from ε∞ in a finite field, with that spectrum's dispersion.", "check_against_measurements": {"summary": "Against measurements on dense films and bulk glasses of oxides and oxynitrides, this method's mean error, and its root-mean-square error in a change, were: density 1% low and 5% (45 cases); Young's modulus 18% low and 21% (29 cases); index 1% high and 3% (34 cases); dielectric constant κ 3% low and 37% (76 cases); Tauc gap 13% low and 23% (31 cases, and 1 with no value). Over amorphous materials of all sorts, they were 1% high and 2% for 50 bond lengths, and 1% high and 13% for 53 coordination numbers. No formation energy or thermal conductivity was compared.", "properties": {"density": {"bar": "met", "least_change_taken_as_resolved": "12%"}, "Young's modulus": {"bar": "missed, with an error in a change of 21% (23% among films), against a bar of 11% and 64% for predicting no change", "least_change_taken_as_resolved": "26%"}, "refractive index": {"bar": "missed, with an error in a change of 4.1% among films, against a bar of 3.5% and 19% for predicting no change", "least_change_taken_as_resolved": "7%"}, "dielectric constant κ": {"bar": "missed, with an error in a change of 37% (45% among films), against a bar of 15% and 90% for predicting no change", "least_change_taken_as_resolved": "45%"}, "Tauc gap": {"bar": "missed, with an error in a change of 23%, against a bar of 9% and 39% for predicting no change", "least_change_taken_as_resolved": "26%"}, "mean bond length": {"bar": "missed, with an error in a change of 2.7% among films, against a bar of 2% and 22% for predicting no change", "least_change_taken_as_resolved": "4%"}, "mean coordination number": {"bar": "missed, with an error in a change of 13% (15% among films), against a bar of 10% and 69% for predicting no change", "least_change_taken_as_resolved": "17%"}}}, "atoms_in_the_cell": {"B": 6, "O": 66, "P": 6, "Si": 21}, "density_g_per_cm3": 2.324, "youngs_modulus_gpa": 59.621, "mean_coordination": 3.818, "mean_bond_length_angstrom": 1.573, "formation_energy_ev_per_atom": -2.747, "bulk_modulus_gpa": 34.422, "shear_modulus_gpa": 24.61, "failures": [], "structure_from_the_learned_potential": {"cubic_cell_side_angstrom": 11.049, "positions_angstrom": {"B": [[9.516, 8.711, 1.178], [1.074, 0.491, 2.805], [3.246, 10.738, 8.869], [4.441, 0.968, 2.192], [3.313, 4.6, 7.186], [8.582, 8.662, 4.304]], "O": [[9.264, 9.814, 4.069], [7.485, 5.834, 9.869], [8.915, 10.801, 8.952], [10.829, 0.681, 10.468], [11.034, 9.296, 9.562], [0.014, 0.809, 2.016], [2.705, 4.474, 1.163], [6.741, 0.894, 7.82], [1.879, 1.437, 3.334], [9.172, 4.928, 8.0], [4.906, 0.338, 1.082], [2.684, 10.731, 5.593], [8.315, 7.448, 7.076], [10.736, 8.447, 1.734], [1.644, 7.41, 10.142], [6.679, 2.78, 5.697], [9.229, 2.173, 0.863], [0.987, 6.602, 7.806], [4.157, 6.538, 3.724], [5.189, 4.632, 9.921], [1.793, 9.484, 0.551], [8.888, 5.462, 2.218], [6.762, 6.747, 2.908], [7.986, 0.178, 5.704], [5.856, 7.411, 6.346], [2.931, 3.011, 10.15], [9.265, 9.746, 0.336], [5.98, 5.028, 4.713], [6.806, 9.496, 7.256], [4.097, 2.28, 2.023], [8.205, 2.198, 9.609], [4.279, 0.257, 3.354], [5.283, 10.873, 5.675], [2.901, 3.89, 3.676], [7.039, 3.381, 0.519], [7.986, 0.809, 3.218], [2.058, 4.559, 6.663], [0.724, 2.883, 0.522], [2.95, 2.182, 5.671], [2.365, 9.704, 8.902], [2.044, 7.807, 2.759], [8.42, 7.903, 1.473], [6.77, 0.102, 10.357], [0.763, 1.165, 6.7], [1.355, 10.225, 3.01], [5.622, 6.684, 0.33], [1.967, 6.918, 5.255], [10.063, 0.972, 4.75], [9.833, 2.973, 6.567], [8.993, 7.462, 3.806], [10.78, 5.461, 5.879], [9.286, 4.156, 10.514], [5.212, 2.044, 9.844], [3.107, 0.727, 7.978], [10.18, 6.488, 9.773], [6.41, 4.895, 7.117], [3.824, 8.881, 4.444], [5.09, 4.647, 2.304], [3.923, 3.595, 7.882], [7.401, 8.702, 5.016], [8.282, 4.784, 5.507], [5.537, 6.791, 8.837], [4.256, 10.685, 9.754], [3.948, 5.804, 6.992], [1.213, 4.908, 9.94], [0.612, 3.033, 4.799]], "P": [[5.947, 5.994, 10.148], [8.31, 3.01, 10.973], [8.306, 6.748, 2.553], [8.728, 0.272, 4.341], [6.831, 4.226, 5.728], [7.207, 8.204, 6.5]], "Si": [[4.02, 10.46, 4.708], [4.338, 3.313, 9.432], [1.852, 3.859, 10.982], [5.253, 0.591, 10.58], [10.759, 1.662, 0.698], [9.991, 10.389, 10.084], [9.573, 4.581, 6.494], [10.82, 2.027, 5.745], [2.122, 2.67, 4.357], [1.211, 8.964, 1.994], [2.959, 7.551, 4.087], [1.217, 5.945, 6.336], [0.716, 6.343, 9.383], [3.713, 3.822, 2.258], [7.643, 0.734, 9.159], [6.619, 10.983, 6.541], [9.007, 5.407, 9.513], [5.455, 6.193, 7.338], [1.498, 9.008, 10.068], [5.514, 5.787, 3.342], [2.372, 0.936, 6.551]]}}, "structure_relaxed_by_dft": {"cubic_cell_side_angstrom": 11.066, "positions_angstrom": {"B": [[9.499, 8.779, 1.195], [1.085, 0.504, 2.816], [3.232, 10.768, 8.904], [4.457, 0.976, 2.195], [3.315, 4.606, 7.205], [8.635, 8.619, 4.345]], "O": [[9.347, 9.767, 4.167], [7.5, 5.834, 9.89], [8.944, 10.825, 8.942], [10.866, 0.672, 10.472], [11.031, 9.288, 9.588], [0.04, 0.83, 2.009], [2.7, 4.482, 1.185], [6.782, 0.914, 7.792], [1.891, 1.444, 3.358], [9.181, 4.93, 8.017], [4.971, 0.376, 1.087], [2.693, 10.761, 5.598], [8.295, 7.451, 7.148], [10.717, 8.502, 1.756], [1.646, 7.421, 10.159], [6.642, 2.82, 5.688], [9.254, 2.16, 0.838], [0.985, 6.599, 7.822], [4.149, 6.555, 3.716], [5.227, 4.632, 9.93], [1.766, 9.501, 0.567], [8.867, 5.523, 2.104], [6.762, 6.764, 2.905], [7.975, 0.19, 5.646], [5.851, 7.455, 6.387], [2.974, 3.025, 10.193], [9.265, 9.799, 0.331], [5.991, 5.087, 4.732], [6.838, 9.534, 7.252], [4.077, 2.282, 2.032], [8.214, 2.194, 9.618], [4.286, 0.252, 3.349], [5.29, 10.875, 5.671], [2.91, 3.898, 3.695], [7.064, 3.365, 0.516], [8.092, 0.645, 3.131], [2.059, 4.563, 6.673], [0.737, 2.882, 0.492], [2.948, 2.198, 5.695], [2.343, 9.737, 8.944], [2.013, 7.818, 2.771], [8.39, 7.991, 1.509], [6.781, 0.079, 10.321], [0.759, 1.168, 6.701], [1.343, 10.249, 3.031], [5.635, 6.67, 0.339], [1.964, 6.921, 5.266], [10.076, 0.958, 4.754], [9.835, 2.969, 6.567], [9.004, 7.425, 3.798], [10.79, 5.455, 5.896], [9.299, 4.144, 10.52], [5.243, 2.041, 9.835], [3.095, 0.725, 7.994], [10.204, 6.48, 9.801], [6.415, 4.924, 7.123], [3.805, 8.895, 4.446], [5.102, 4.644, 2.324], [3.924, 3.604, 7.906], [7.452, 8.667, 5.055], [8.284, 4.79, 5.523], [5.553, 6.796, 8.869], [4.235, 10.722, 9.799], [3.949, 5.817, 7.018], [1.241, 4.914, 9.949], [0.605, 3.035, 4.802]], "P": [[5.967, 5.994, 10.17], [8.331, 3.001, 10.98], [8.291, 6.784, 2.523], [8.782, 0.206, 4.323], [6.825, 4.26, 5.734], [7.215, 8.217, 6.537]], "Si": [[4.022, 10.475, 4.704], [4.37, 3.318, 9.446], [1.872, 3.867, 11.001], [5.277, 0.593, 10.59], [10.791, 1.662, 0.682], [10.005, 10.408, 10.088], [9.577, 4.58, 6.509], [10.827, 2.025, 5.743], [2.123, 2.682, 4.375], [1.186, 8.988, 2.016], [2.946, 7.561, 4.089], [1.212, 5.948, 6.347], [0.723, 6.344, 9.403], [3.717, 3.827, 2.273], [7.662, 0.734, 9.143], [6.633, 11.013, 6.519], [9.021, 5.409, 9.533], [5.453, 6.219, 7.362], [1.484, 9.019, 10.1], [5.513, 5.807, 3.343], [2.372, 0.942, 6.565]]}}, "run_times": ["melt and quench on the learned potential PET-MAD-S 1.6 (with VASP's single points, to correct its pressure), 6 runs (96 to 104 atoms): 6,676 to 11,226 s each on 4 vCPUs (AMD EPYC).", "r²SCAN+rVV10 relaxation in VASP, 6 runs (96 to 104 atoms): 308 to 882 s each on 16 vCPUs (AMD EPYC).", "r²SCAN response to a field in VASP, 4 runs (96 to 104 atoms): 1,134 to 1,656 s each on 16 vCPUs (AMD EPYC, Intel Xeon).", "r²SCAN response to a field in VASP (again, by damped steps, as the Born charges had missed their sum rule), 4 runs (96 to 104 atoms): 1,333 to 2,253 s each on 16 vCPUs (AMD EPYC, Intel Xeon).", "r²SCAN+rVV10 force constants in VASP, 4 runs (96 to 104 atoms): 379 to 780 s each on 16 vCPUs (AMD EPYC, Intel Xeon).", "r²SCAN+rVV10 elastic constants in VASP, 6 runs (96 to 104 atoms): 854 to 1,336 s each on 16 vCPUs (AMD EPYC).", "HSE06 levels in VASP, 4 runs (96 to 104 atoms): 135 to 201 s each on 16 vCPUs (AMD EPYC, Intel Xeon).", "r²SCAN optical spectrum in VASP, 4 runs (96 to 104 atoms): 516 to 748 s each on 16 vCPUs (AMD EPYC, Intel Xeon)."]}